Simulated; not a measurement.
{"formula": "Fr2RbCrF6", "space_group": "Fm-3m", "property": "band gap", "method": {"name": "HSE06, without phonons or spin–orbit coupling, but for the values that name the coupling", "program": "dft", "known_error": "In our tests on 44 magnetic insulators of 3d metals, HSE06 missed the measured gap, mostly an edge of absorption, by 0.7 eV on average, and was usually too wide."}, "notes": ["The least direct gap is taken within one spin.", "Excitations within a partly filled d shell can absorb light far below this gap.", "That is with the moments along c, and is only an estimate, since a magnet's band edges may be other states in the two methods.", "The remaining notes are on the crystal's structure and ground state.", "Nearly all the compounds of Fr from which the hull is built are copies of like elements' compounds, so a missing competing phase is likelier than usual.", "r²SCAN+U can choose the wrong magnetic order, or give one to a crystal that really has none."], "caution": "The crystal's structure or ground state is in some doubt; see the notes after the results.", "structure": {"cell": {"a": 9.26}, "sites": [["Fr", "8c", 0.25, 0.25, 0.25], ["Rb", "4a", 0, 0, 0], ["Cr", "4b", 0.5, 0.5, 0.5], ["F", "24e", 0.2922, 0, 0]], "relaxed_in": "r²SCAN+U (U = 1 eV on Cr)", "starting_structure": "a guess, made by putting other elements into another crystal's structure, with its cell estimated from like compounds, by learned potentials and a fit to DFT's volumes"}, "values": {"band_gap_eV": 5.93, "gap_type": "indirect, but nearly direct", "valence_top_at": "Γ", "conduction_bottom_at": "X", "least_direct_gap_eV": 5.95, "least_direct_gap_at": "X", "band_gap_with_spin_orbit_eV": 5.91, "sizes_of_the_largest_moments_within_atomic_spheres_μB": {"Cr": 2.44}}, "ground_state": {"method": "r²SCAN+U", "program": "dft", "energy_above_hull_meV_per_atom": 0, "band_gap_eV": 4.21, "band_gap_with_spin_orbit_eV": 4.19, "magnetic_order": "ferromagnetic", "kind_of_order_is_decided_in_this_method": false}, "notes_on_the_results": {"notes": ["Both edges belong to the majority spin.", "The gap with spin–orbit coupling is HSE06's, less the 0.02 eV that the coupling takes from the gap in r²SCAN+U on this structure.", "The remaining notes are on the crystal's structure and ground state.", "The magnetic order is undecided, since the lowest states are too close to rank with confidence."]}, "run_times": {"this_property": ["HSE06 single point with band energies (10 atoms, 3×3×3 k-mesh, bands at 3 k-points, spin-polarised): 12 s on 16 vCPUs (AMD EPYC)."]}}